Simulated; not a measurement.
{"formula": "Ca2Ni2GeSi", "space_group": "P4mm", "property": "orbital make-up of the electronic states", "method": {"name": "r²SCAN, with Löwdin's projections of the states", "program": "our DFT code", "known_error": "In our tests on 61 crystals, our DFT code and VASP agreed within 0.05 eV on a centre and 1 point on a share nine times in ten, but another choice of orbitals often changes a share by 10 to 60% of itself, and typically moves a centre by 0.1 eV, or by 0.3 for an early metal's d and 0.7 for a metal's p."}, "notes": ["Our DFT code projects the states on free atoms' orbitals, made orthogonal by Löwdin's method, and our own script averages over energy, so counts and shares are approximate.", "A shell's centre is the mean energy of the middle 80% of its filled states, over all its element's atoms, and its marks are the means around their 10% and 90% points. Its count includes its share of the bonds, so a formally empty shell has one too.", "Energies are from the Fermi level, and states are counted down to −12 eV, or −17 for Ge 4s, Ge 4p and Si 3p. A shell may have gaps between its marks, so its centre is a mean and needn't be a level. Weight in a distant band can pull a mark far out, and the centre too.", "Densities of states are of both spins, and are converged to about 5%, except beside narrow peaks and in dips. Those at the Fermi level are averaged over about 0.1 eV, so beside a steep edge they take in its tail.", "The rest of the states lies in shells that aren't named, such as most elements' outer s, or in no orbital, as between the atoms. Most metals' empty p shells aren't projected on, so their neighbours' counts and shares take in part of that weight.", "The empty d shell of Ca is projected on for the shares, and not for the counts.", "The d shell of Ca is wide enough to take in part of the neighbours' states, so its weight at the Fermi level can be too high."], "values": {"filled_shells": {"Ni 3d": {"electrons_per_atom": 8.9, "centre_eV": -2.12, "lower_mark_eV": -3.4, "upper_mark_eV": -0.8}, "Ge 4s": {"electrons_per_atom": 1.6, "centre_eV": -8.97, "lower_mark_eV": -10.1, "upper_mark_eV": -5.4}, "Ge 4p": {"electrons_per_atom": 3.7, "centre_eV": -2.87, "lower_mark_eV": -4.7, "upper_mark_eV": -0.5}, "Si 3p": {"electrons_per_atom": 3.6, "centre_eV": -2.95, "lower_mark_eV": -4.7, "upper_mark_eV": -0.5}}, "states_at_the_fermi_level_per_eV_per_atom": 0.67, "mean_states_per_eV_per_atom_in_ranges_from_the_fermi_level": {"−1.5 to 0 eV": 0.67, "−0.3 to 0 eV": 0.73, "0 to 0.3 eV": 0.6, "0 to 1.5 eV": 0.47}, "shares_at_the_fermi_level_percent": {"Ni 3d": 38, "Ca 3d": 24, "Si 3p": 14, "Ge 4p": 14, "Ge 4s": 1, "the rest": 9}, "states_at_the_fermi_level_per_eV_per_atom_of_its_element": {"Ca 3d": 0.48, "Ni 3d": 0.77, "Ge 4s": 0.026, "Ge 4p": 0.56, "Si 3p": 0.56}}, "structure": {"cell": {"a": 4.117, "c": 6.623}, "sites": [["Ca", "1a", 0, 0, 0], ["Ca", "1b", 0.5, 0.5, 0.3546], ["Ni", "2c", 0.5, 0, 0.6832], ["Ge", "1a", 0, 0, 0.4939], ["Si", "1b", 0.5, 0.5, 0.8486]], "relaxed_in": "r²SCAN", "starting_structure": "a calculated one from the Open Quantum Materials Database"}, "ground_state": {"method": "r²SCAN", "program": "our DFT code", "energy_above_hull_meV_per_atom": 68, "magnetic_order": "none"}, "notes_on_the_results": {"notes": ["Within 1.5 eV of the Fermi level the density of states, per eV and atom and averaged over about 0.1 eV, is highest (1.61) at the lower end of that range. Within 1.5 eV of the Fermi level it is lowest (0.24) at −0.90 eV."]}, "run_times": {"this_property": ["Our DFT code, r²SCAN single point with density of states, 2 runs (6 atoms, 486 k-points, 2,560-point k-mesh for the density of states): 52 to 59 s each on 4 vCPUs (AMD EPYC).", "Of these, the runs added for the analysis of the shells (methods run: r²SCAN) used 3.9 vCPU-minutes.", "Of these, the runs added for the analysis of the Fermi level (methods run: r²SCAN) used 3.5 vCPU-minutes.", "A calculation may also rest on runs that weren't added for it."]}}